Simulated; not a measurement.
{"material": "amorphous Si₇₈K₂₂ oxide", "family": "silicate glasses and oxynitrides", "design": {"base": "Si", "second": "K", "second_percent": 22, "third": null, "third_percent": 0, "fourth": null, "fourth_percent": 0, "nitrogen": 0}, "nominal_atomic_percent": {"K": 8.24, "O": 62.55, "Si": 29.21}, "method": "One cell of this glass, which learned potentials quenched from the melt and DFT then relaxed. One cell's values scatter about the glass's. Springs kept the hot anions from pairing. So fast a quench leaves more disorder than a real glass has, and the composition may really crystallise or unmix. VASP then calculated the cells in r²SCAN+rVV10 at one k-point, without spin. A cell counts as relaxed if no force is over 0.15 eV/Å. A learned potential proposes how the ions follow a strain or a field, and directions in which it slides are pinned. That can leave one cell's modulus a fifth too high. The moduli are Voigt's averages, an upper bound. Neighbours are counted within 1.32 times the cation's usual distance to its three nearest anions, and their means are over the cations. The mean bond length averages each kind of bond's median. The formation energy is from the elements' crystals and molecules, whose runs had their own cutoff and k-meshes, with no correction. The electrons' responses are plain r²SCAN's. The spectrum is of independent electrons on a finer mesh, with the empty bands raised by HSE06's shift. Tauc's line is fitted where α is 30,000 to 200,000 per cm, and no gap is given where it ends well below the cells' lowest transitions. The index is at 633 nm, from ε∞ in a finite field, with that spectrum's dispersion.", "check_against_measurements": {"summary": "Against measurements on dense films and bulk glasses of oxides and oxynitrides, this method's mean error, and its root-mean-square error in a change, were: density 1% low and 5% (45 cases); Young's modulus 18% low and 21% (29 cases); index 1% high and 3% (34 cases); dielectric constant κ 3% low and 37% (76 cases); Tauc gap 13% low and 23% (31 cases, and 1 with no value). Over amorphous materials of all sorts, they were 1% high and 2% for 50 bond lengths, and 1% high and 13% for 53 coordination numbers. No formation energy or thermal conductivity was compared.", "properties": {"density": {"bar": "met", "least_change_taken_as_resolved": "12%"}, "Young's modulus": {"bar": "missed, with an error in a change of 21% (23% among films), against a bar of 11% and 64% for predicting no change", "least_change_taken_as_resolved": "26%"}, "refractive index": {"bar": "missed, with an error in a change of 4.1% among films, against a bar of 3.5% and 19% for predicting no change", "least_change_taken_as_resolved": "7%"}, "dielectric constant κ": {"bar": "missed, with an error in a change of 37% (45% among films), against a bar of 15% and 90% for predicting no change", "least_change_taken_as_resolved": "57%"}, "Tauc gap": {"bar": "missed, with an error in a change of 23%, against a bar of 9% and 39% for predicting no change", "least_change_taken_as_resolved": "26%"}, "mean bond length": {"bar": "missed, with an error in a change of 2.7% among films, against a bar of 2% and 22% for predicting no change", "least_change_taken_as_resolved": "4%"}, "mean coordination number": {"bar": "missed, with an error in a change of 13% (15% among films), against a bar of 10% and 69% for predicting no change", "least_change_taken_as_resolved": "17%"}}}, "atoms_in_the_cell": {"K": 8, "O": 62, "Si": 29}, "density_g_per_cm3": 2.267, "youngs_modulus_gpa": 38.423, "mean_coordination": 4.514, "mean_bond_length_angstrom": 1.999, "formation_energy_ev_per_atom": -2.9, "static_dielectric_constant": 4.974, "refractive_index": 1.473, "tauc_gap_ev": 6.718, "bulk_modulus_gpa": 20.118, "shear_modulus_gpa": 16.258, "electronic_dielectric_constant": 2.145, "hse06_gap_between_levels_at_gamma_ev": 5.521, "failures": [], "structure_from_the_learned_potential": {"cubic_cell_side_angstrom": 11.782, "positions_angstrom": {"K": [[10.216, 4.371, 11.309], [1.061, 10.224, 8.422], [10.788, 1.668, 8.949], [1.487, 6.934, 10.443], [4.978, 5.962, 10.292], [3.849, 7.454, 6.42], [0.507, 0.391, 0.178], [10.273, 9.18, 0.221]], "O": [[5.614, 8.631, 9.217], [7.148, 8.073, 7.225], [7.201, 1.529, 10.381], [8.262, 2.463, 4.602], [7.759, 11.732, 0.606], [6.913, 1.285, 6.635], [2.013, 0.546, 9.935], [10.542, 3.497, 3.6], [11.158, 6.654, 0.488], [6.405, 10.553, 7.549], [1.053, 9.771, 0.982], [1.686, 9.005, 3.523], [10.567, 10.63, 9.582], [1.859, 2.917, 7.851], [4.579, 1.56, 9.768], [3.331, 0.678, 7.656], [6.255, 4.849, 1.503], [2.992, 8.501, 8.71], [6.017, 9.731, 0.859], [9.698, 1.624, 11.446], [11.674, 8.698, 5.449], [7.55, 2.564, 0.98], [5.679, 0.059, 2.33], [4.178, 10.802, 9.549], [5.036, 2.573, 1.884], [2.044, 5.427, 7.102], [5.407, 6.452, 3.612], [5.724, 1.774, 4.305], [9.97, 9.307, 7.303], [1.751, 7.252, 1.559], [1.537, 6.871, 5.088], [3.391, 1.026, 3.2], [6.361, 3.673, 6.02], [10.721, 11.068, 5.52], [0.486, 4.983, 2.247], [5.319, 7.216, 0.991], [7.496, 6.354, 5.349], [4.146, 4.067, 7.386], [2.793, 4.861, 9.585], [3.998, 8.663, 11.137], [11.297, 5.979, 6.682], [8.166, 9.479, 9.209], [8.857, 6.07, 7.62], [7.623, 11.056, 5.29], [3.612, 9.126, 1.86], [0.815, 0.686, 6.843], [7.51, 6.935, 2.637], [9.202, 9.102, 4.686], [7.801, 10.313, 2.752], [5.627, 3.46, 11.219], [1.367, 2.728, 3.115], [6.288, 3.344, 8.712], [8.797, 11.571, 7.718], [10.521, 4.267, 8.665], [11.483, 7.295, 3.164], [2.595, 2.035, 5.466], [0.769, 4.423, 4.942], [0.906, 0.481, 4.233], [10.675, 1.815, 5.537], [6.2, 5.709, 7.585], [6.625, 8.711, 4.464], [9.598, 4.11, 6.099]], "Si": [[0.69, 7.982, 4.252], [6.071, 6.316, 2.09], [7.442, 11.568, 6.823], [6.804, 10.932, 1.616], [10.123, 5.033, 7.368], [2.097, 1.577, 3.993], [3.447, 0.469, 9.316], [6.834, 2.284, 5.354], [7.806, 9.821, 4.286], [9.76, 3.012, 4.951], [11.669, 0.56, 5.499], [4.959, 1.357, 2.948], [4.094, 9.196, 9.583], [9.455, 10.277, 8.552], [0.925, 5.649, 5.982], [1.972, 8.883, 1.886], [0.335, 3.945, 3.458], [4.73, 8.748, 0.785], [10.35, 9.522, 5.756], [6.827, 9.195, 8.347], [6.132, 3.328, 0.974], [2.196, 1.6, 6.987], [8.178, 1.409, 11.719], [5.906, 2.407, 9.983], [5.731, 4.141, 7.428], [6.83, 7.141, 4.13], [2.686, 4.314, 8.133], [0.261, 6.551, 1.778], [7.485, 6.523, 6.968]]}}, "structure_relaxed_by_dft": {"cubic_cell_side_angstrom": 11.579, "positions_angstrom": {"K": [[9.866, 4.393, 11.444], [0.939, 10.227, 8.689], [11.006, 1.832, 9.114], [0.593, 6.645, 9.653], [4.437, 5.714, 10.322], [3.893, 7.607, 6.261], [0.963, 0.864, 0.545], [10.117, 9.511, 0.393]], "O": [[5.297, 8.369, 8.872], [7.041, 7.948, 7.054], [7.513, 1.438, 10.191], [8.02, 2.659, 4.555], [7.759, 11.487, 0.682], [6.441, 1.211, 6.19], [2.194, 0.909, 9.848], [10.318, 3.608, 3.541], [10.844, 6.771, 0.508], [6.043, 10.342, 7.258], [1.115, 9.911, 1.006], [1.642, 9.034, 3.53], [10.13, 10.785, 9.489], [1.813, 2.861, 7.594], [4.953, 1.232, 9.42], [3.312, 0.634, 7.471], [5.769, 4.544, 1.435], [2.648, 8.226, 8.597], [5.977, 9.488, 0.709], [9.829, 1.61, 0.04], [11.523, 8.54, 5.537], [7.493, 2.529, 0.982], [5.674, 11.422, 2.428], [3.87, 10.496, 9.39], [4.876, 2.089, 1.307], [2.423, 5.249, 6.813], [5.24, 6.104, 3.654], [5.539, 2.044, 3.836], [9.774, 9.263, 7.333], [1.698, 7.317, 1.551], [1.67, 6.832, 4.995], [3.262, 0.902, 2.955], [5.892, 3.677, 5.834], [10.418, 10.847, 5.338], [0.475, 5.004, 2.121], [5.145, 7.021, 1.082], [7.456, 6.068, 5.317], [4.247, 3.908, 7.962], [2.253, 4.761, 9.486], [3.879, 8.391, 10.962], [11.418, 5.83, 6.757], [7.79, 9.476, 9.062], [8.93, 6.162, 7.518], [7.386, 10.755, 5.043], [3.61, 9.099, 1.874], [0.772, 0.621, 6.665], [7.338, 6.435, 2.587], [9.027, 8.744, 4.754], [7.791, 9.834, 2.624], [5.773, 3.338, 10.742], [1.299, 2.693, 2.944], [6.645, 3.016, 8.304], [8.392, 11.468, 7.455], [10.409, 4.347, 8.761], [11.283, 7.248, 3.199], [2.587, 1.931, 5.258], [0.861, 4.391, 4.795], [0.814, 0.443, 4.053], [10.426, 1.793, 5.347], [6.292, 5.536, 7.616], [6.488, 8.337, 4.324], [9.563, 4.085, 6.133]], "Si": [[0.724, 7.937, 4.258], [5.814, 5.985, 2.099], [7.075, 11.36, 6.515], [6.782, 10.593, 1.584], [10.112, 5.013, 7.378], [2.022, 1.508, 3.802], [3.525, 0.486, 9.128], [6.506, 2.385, 5.079], [7.68, 9.44, 4.187], [9.558, 3.074, 4.892], [11.389, 0.521, 5.335], [4.835, 1.197, 2.66], [3.814, 8.893, 9.409], [9.083, 10.309, 8.437], [1.16, 5.556, 5.869], [1.96, 8.932, 1.891], [0.328, 3.962, 3.331], [4.645, 8.558, 0.782], [10.153, 9.321, 5.774], [6.538, 9.052, 8.132], [6.003, 3.105, 0.752], [2.165, 1.52, 6.782], [8.288, 1.352, 0.072], [6.205, 2.194, 9.627], [5.741, 4.012, 7.407], [6.714, 6.748, 4.086], [2.626, 4.205, 8.085], [0.221, 6.606, 1.74], [7.482, 6.409, 6.913]]}}, "run_times": ["melt and quench on the learned potential PET-MAD-S 1.6 (with VASP's single points, to correct its pressure), 6 runs (99 atoms): 6,465 to 7,270 s each on 4 vCPUs (AMD EPYC).", "r²SCAN+rVV10 relaxation in VASP, 6 runs (99 atoms): 261 to 1,475 s each on 16 vCPUs (AMD EPYC, Intel Xeon).", "r²SCAN response to a field in VASP, 4 runs (99 atoms): 767 to 1,570 s each on 16 vCPUs (AMD EPYC, Intel Xeon).", "r²SCAN+rVV10 force constants in VASP, 4 runs (99 atoms): 610 to 938 s each on 16 vCPUs (AMD EPYC, Intel Xeon).", "r²SCAN+rVV10 elastic constants in VASP, 6 runs (99 atoms): 670 to 1,034 s each on 16 vCPUs (AMD EPYC, Intel Xeon).", "HSE06 levels in VASP, 4 runs (99 atoms): 135 to 214 s each on 16 vCPUs (AMD EPYC, Intel Xeon).", "r²SCAN optical spectrum in VASP, 4 runs (99 atoms): 458 to 959 s each on 16 vCPUs (AMD EPYC, Intel Xeon).", "r²SCAN response to a field in VASP (again, by damped steps, as the Born charges had missed their sum rule) (99 atoms): 2,000 s on 16 vCPUs (Intel Xeon)."]}